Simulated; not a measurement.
{"formula": "In2Te5", "space_group": "I4/m", "property": "Seebeck coefficient against doping and temperature", "of": {"carriers": "electrons"}, "method": {"name": "Boltzmann equation at a constant relaxation time, on r²SCAN's bands with spin–orbit coupling and without rVV10", "program": "The DFT code and BoltzTraP2 26.3.1", "known_error": "In our only tests with gaps over 1 eV in r²SCAN, on three oxides and TiCoSb, whose gaps reach 2.2 eV, it fell short of all 14 measured coefficients, typically by a third."}, "notes": ["BoltzTraP2 interpolated the bands from 444 k-points that symmetry leaves distinct, and misses further points near the edges by about 1 meV.", "Each mass is that of one parabolic band with as many electrons and the same conductivity or Seebeck coefficient. Those are of the electrons alone, and count the undoped crystal's own among them.", "The values without an axis are for grains of all orientations side by side.", "While one sign of carrier conducts, the coefficient depends on how the relaxation time changes with energy, and not on its length. The second set of values has scattering in proportion to the density of states, which in doped crystals missed measurements by more, nearly always falling short, and sometimes had the wrong sign.", "Doping only moves the Fermi level in the static crystal's bands, which is crude at 10²¹ per cm³. Phonon drag and polarons are left out, and whether the crystal can be so doped or so heated isn't calculated.", "The remaining notes are on the crystal's structure and ground state.", "The gap in r²SCAN+rVV10 is typically 20 to 30% too narrow, by our tests."], "caution": "Some of these results are doubtful; see the notes after them.", "structure": {"cell": {"a": 8.105, "c": 7.352}, "sites": [["In", "4d", 0, 0.5, 0.25], ["Te", "2a", 0, 0, 0], ["Te", "8h", 0.1947, 0.3201, 0]], "relaxed_in": "r²SCAN+rVV10", "starting_structure": "a calculated one from the Alexandria database"}, "values": {"net_doping_per_cm3": [1e+18, 1e+19, 1e+20, 1e+21], "seebeck_coefficient_microvolt_per_K": {"300 K": [-480, -289, -137, -51], "600 K": [-608, -412, -229, -88], "900 K": [-651, -477, -284, -115]}, "seebeck_coefficient_with_scattering_by_density_of_states_microvolt_per_K": {"300 K": [-395, -206, -68, -19], "600 K": [-508, -312, -138, -30], "900 K": [-568, -381, -193, -47]}, "seebeck_coefficient_by_axis_microvolt_per_K": {"a": {"300 K": [-496, -305, -149, -57], "600 K": [-626, -429, -244, -99], "900 K": [-642, -494, -301, -128]}, "c": {"300 K": [-473, -282, -130, -47], "600 K": [-598, -401, -219, -80], "900 K": [-658, -465, -273, -103]}}, "conductivity_over_relaxation_time_1e18_per_ohm_m_s": {"300 K": [0.083, 0.83, 8.1, 69], "600 K": [0.078, 0.78, 7.6, 64], "900 K": [0.072, 0.69, 6.7, 55]}, "conductivity_over_relaxation_time_by_axis_1e18_per_ohm_m_s": {"a": {"300 K": [0.041, 0.41, 4.5, 45], "600 K": [0.044, 0.44, 4.5, 43], "900 K": [0.045, 0.42, 4.2, 38]}, "c": {"300 K": [0.17, 1.7, 15, 120], "600 K": [0.15, 1.5, 14, 110], "900 K": [0.13, 1.2, 12, 90]}}, "undoped_seebeck_coefficient_microvolt_per_K": {"600 K": -290, "900 K": -247}, "undoped_seebeck_coefficient_with_scattering_by_density_of_states_microvolt_per_K": {"600 K": -749, "900 K": -486}, "undoped_seebeck_coefficient_by_axis_microvolt_per_K": {"a": {"600 K": 231, "900 K": 82}, "c": {"600 K": -1001, "900 K": -714}}, "undoped_conductivity_over_relaxation_time_1e18_per_ohm_m_s": {"600 K": 0.00021, "900 K": 0.017}, "undoped_conductivity_over_relaxation_time_by_axis_1e18_per_ohm_m_s": {"a": {"600 K": 0.00018, "900 K": 0.015}, "c": {"600 K": 0.00027, "900 K": 0.021}}, "undoped_carriers_of_each_sign_per_cm3": {"600 K": 1700000000000000.0, "900 K": 1.6e+17}, "fermi_level_above_the_conduction_band_bottom_eV": {"300 K": [-0.07, -0.01, 0.08, 0.27], "600 K": [-0.21, -0.09, 0.04, 0.25], "900 K": [-0.39, -0.21, -0.02, 0.22]}, "conductivity_mass_in_electron_masses": {"300 K": [0.34, 0.34, 0.35, 0.41], "600 K": [0.36, 0.36, 0.37, 0.44], "900 K": [0.41, 0.41, 0.42, 0.51]}, "seebeck_mass_in_electron_masses": {"300 K": [0.9, 0.93, 1.2, 1.7], "600 K": [1.2, 1.2, 1.3, 1.6], "900 K": [1.4, 1.4, 1.4, 1.4]}, "highest_power_factor_over_relaxation_time_1e10_W_per_m_K2_s": {"300 K": 19, "600 K": 56, "900 K": 81}, "doping_at_that_power_factor_per_cm3": {"300 K": 7e+20, "600 K": 5e+20, "900 K": 5e+20}, "seebeck_coefficient_at_that_power_factor_microvolt_per_K": {"300 K": -62, "600 K": -124, "900 K": -160}, "with_a_coefficient_of_at_least_100_microvolt_per_K": {"highest_power_factor_over_relaxation_time_1e10_W_per_m_K2_s": {"300 K": 17}, "doping_at_that_power_factor_per_cm3": {"300 K": 2e+20}, "seebeck_coefficient_at_that_power_factor_microvolt_per_K": {"300 K": -102}}, "gap_of_these_bands_eV": 1.16}, "ground_state": {"method": "r²SCAN+rVV10", "program": "dft", "energy_above_hull_meV_per_atom": 0, "magnetic_order": "none"}, "notes_on_the_results": {"notes": ["The undoped crystal's own electrons and holes change the coefficient by 10 μV/K or more up to 10¹⁸ per cm³ at 900 K, and the second set's often at heavier doping and lower temperature too. Those values hang on the gap, and on giving electrons and holes the same relaxation time. r²SCAN usually makes a gap too narrow. HSE06 gives these bands a gap of 1.45 eV.", "The bands have a gap of 1.16 eV, against a gap of 1.22 eV without spin–orbit coupling.", "Within 0.3 eV of their bottom, the conduction bands have minima at a point near k = (0.01, 0, 0.54) (2 valleys), at a point near k = (0.5, 0.5, 0.25) (4 valleys, 0.07 eV higher) and at a point near k = (0.28, 0.14, 0) (4 valleys, 0.22 eV higher). Here k is in the reciprocal axes of the conventional cell. Valleys with a barrier of under 15 meV between them count as one.", "The undoped values hang on the gap, and the coefficient above all on the assumption that electrons and holes have the same relaxation time. At 600 K they hold only for a perfect crystal, since a real one's defects can outnumber so few carriers. At 600 K the coefficient can be tens of μV/K off, since the sums count no state over 18 kT from the Fermi level. At 300 K the gap is too wide for the sums to give them.", "The highest power factor is sought among the dopings of 10¹⁷ to 10²¹ per cm³ that give the coefficient the carriers' own sign, and leave the Fermi level within 0.5 eV of the gap. At 300 K its coefficient is under 100 μV/K in size, so the carriers' own conduction of heat would leave a poor thermoelectric."]}, "run_times": {"this_property": ["r²SCAN single point, 2 runs (7 atoms): 9 s (45 k-points) and 20 s (192 k-points) on 4 vCPUs (AMD EPYC).", "r²SCAN single point with band energies, 4 runs (7 atoms, 45 k-points): from 11 s (bands at 17 k-points) to 25 s (bands at 68 k-points) on 4 vCPUs (AMD EPYC), summing to 69 s.", "r²SCAN+SOC single point with band energies, 3 runs (7 atoms, 45 k-points): from 16 s (bands at 32 k-points) to 43 s (bands at 262 k-points) on 16 vCPUs (AMD EPYC), summing to 92 s.", "BoltzTraP2, band interpolation and Boltzmann transport (7 atoms, 9 bands, 444 irreducible k-points): 4 s on 4 vCPUs (AMD EPYC).", "BoltzTraP2, band interpolation and search for valleys (7 atoms, 9 bands, 444 irreducible k-points): 3 s on 4 vCPUs (AMD EPYC).", "Together these used 32 vCPU-minutes."]}}